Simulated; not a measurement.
{"formula": "Ba2ScZrSe6", "space_group": "Fm-3m", "property": "orbital make-up of the electronic states", "method": {"name": "r²SCAN+rVV10, with Löwdin's projections of the states", "program": "our DFT code", "known_error": "In our tests on 61 crystals, our DFT code and VASP agreed within 0.05 eV on a centre and 1 point on a share nine times in ten, but another choice of orbitals often changes a share by 10 to 60% of itself, and typically moves a centre by 0.1 eV, or by 0.3 for an early metal's d and 0.7 for a metal's p."}, "notes": ["Our DFT code projects the states on free atoms' orbitals, made orthogonal by Löwdin's method, and our own script averages over energy, so counts and shares are approximate.", "A shell's centre is the mean energy of the middle 80% of its filled states, over all its element's atoms, and its marks are the means around their 10% and 90% points. Its count includes its share of the bonds, so a formally empty shell has one too.", "Energies are from the Fermi level, and states are counted down to −17 eV. A shell may have gaps between its marks, so its centre is a mean and needn't be a level. Weight in a distant band can pull a mark far out, and the centre too.", "Densities of states are of both spins, and are converged to about 5%, except beside narrow peaks and in dips. Those at the Fermi level are averaged over about 0.1 eV, so beside a steep edge they take in its tail.", "The rest of the states lies in shells that aren't named, such as most elements' outer s, or in no orbital, as between the atoms. Most metals' empty p shells aren't projected on, so their neighbours' counts and shares take in part of that weight.", "The empty d shell of Ba is projected on for the shares, and not for the counts.", "The d shells of Ba and Sc are wide enough to take in part of the neighbours' states, so their weight in the filled states and at the Fermi level can be too high.", "These states are calculated without spin–orbit coupling, which would split Ba 5p and Se 4p."], "values": {"filled_shells": {"Ba 5p": {"electrons_per_atom": 6.0, "centre_eV": -13.2, "lower_mark_eV": -13.4, "upper_mark_eV": -12.6}, "Sc 3d": {"electrons_per_atom": 1.8, "centre_eV": null, "lower_mark_eV": null, "upper_mark_eV": -0.9}, "Zr 4d": {"electrons_per_atom": 2.8, "centre_eV": null, "lower_mark_eV": null, "upper_mark_eV": -1.4}, "Se 4p": {"electrons_per_atom": 4.9, "centre_eV": -2.08, "lower_mark_eV": -3.6, "upper_mark_eV": -0.5}}, "states_at_the_fermi_level_per_eV_per_atom": 0.36, "mean_states_per_eV_per_atom_in_ranges_from_the_fermi_level": {"−1.5 to 0 eV": 0.79, "−0.3 to 0 eV": 0.49, "0 to 0.3 eV": 0.32, "0 to 1.5 eV": 0.081}, "shares_at_the_fermi_level_percent": {"Se 4p": 94, "Ba 5d": 4, "the rest": 1}, "states_at_the_fermi_level_per_eV_per_atom_of_its_element": {"Ba 5d": 0.076, "Sc 3d": 0.009, "Zr 4d": 0.012, "Se 4p": 0.56}}, "structure": {"cell": {"a": 10.437}, "sites": [["Ba", "8c", 0.25, 0.25, 0.25], ["Sc", "4a", 0, 0, 0], ["Zr", "4b", 0.5, 0.5, 0.5], ["Se", "24e", 0.2494, 0, 0]], "relaxed_in": "r²SCAN+rVV10", "starting_structure": "a calculated one from the Alexandria database"}, "ground_state": {"method": "r²SCAN+rVV10", "program": "our DFT code", "energy_above_hull_meV_per_atom": 112, "magnetic_order": "none"}, "notes_on_the_results": {"notes": ["Part of Sc 3d lies far down, among the s bands, which pull its lower mark down to −8.9 eV, and can pull its centre too, which comes out at −2.80 eV, so neither is given as a value.", "Part of Zr 4d lies far down, among the s bands, which pull its lower mark down to −9.6 eV, and can pull its centre too, which comes out at −3.29 eV, so neither is given as a value.", "Within 1.5 eV of the Fermi level the density of states, per eV and atom and averaged over about 0.1 eV, is highest (1.30) at −0.60 eV. It stays above half of that from −1.28 to −0.38 eV. Unaveraged, it is under 0.002, as in a gap or a very light band, from about +0.40 to +1.25 eV."]}, "run_times": {"this_property": ["Our DFT code, r²SCAN+rVV10 single point with density of states, 2 runs (10 atoms, 6×6×6 k-mesh, 11×11×11 k-mesh for the density of states): 13 to 15 s each on 16 vCPUs (AMD EPYC).", "Of these, the runs added for the analysis of the shells (methods run: r²SCAN+rVV10) used 3.5 vCPU-minutes.", "Of these, the runs added for the analysis of the Fermi level (methods run: r²SCAN+rVV10) used 4.0 vCPU-minutes.", "A calculation may also rest on runs that weren't added for it."]}}